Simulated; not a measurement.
{"formula": "Li5AlO4", "space_group": "Pbca", "property": "point defect", "of": {"defect": "interstitial H"}, "method": {"name": "r²SCAN supercell at one k-point, searched from several starting structures in PBEsol, corrected for its size, and set against HSE06's band edges", "program": "VASP 6.6.1, with our DFT code for the band edges and the permittivity, and pydefect 0.10.1 for the correction", "known_error": "Hydrogen's levels were 0.07 eV from measured ones on average in eight semiconductors, though in wide gaps it came out deep where a shallow state is also seen; formation energies were 0.5 eV off for Schottky and Frenkel pairs, nearly all in halides, and a like calculation of neutral oxygen vacancies was 0.8 eV off."}, "notes": ["Charges from +1 to −1 were calculated, in a supercell of 80 atoms whose images lie 8.9 Å apart. There, at one mean-value k-point, away from Γ, VASP relaxed eleven defect structures with PBEsol, and then, with r²SCAN, the best at each charge that the defect held. A relaxation stops, often at its first step in the second functional, once it is predicted to gain under 4 meV more in the first or 8 meV in the second, and that gain is counted. One that runs out of steps may have up to 50 meV left. The size correction (after Kumagai and Oba) uses a static permittivity of 6.5 to 7.0 by axis.", "Only its likeliest places were calculated, so a lower one may have been missed. Only the nearest neighbours are listed, so longer bonds may be left out. HSE06 often makes so wide a gap too narrow, by a few tenths of an eV or, in the widest, by over 2 eV, so levels may lie further from one edge or both than is given, and one just inside the true gap may be missed. The edges' error also passes into the formation energies of charged states, and of those with a shallow or localised carrier.", "The remaining notes are on the crystal's structure and ground state.", "The gap in r²SCAN is typically 20 to 30% too narrow, by our tests."], "values": {"host_band_gap_eV": 6.63, "stable_charges": [1, -1], "transition_levels": [{"charges": "+1/-1", "above_valence_band_eV": 4.12, "below_conduction_band_eV": 2.5}], "formation_energy_with_fermi_level_at_valence_band_top_eV": {"+1": -1.85, "0": 3.27, "-1": 6.4}, "formation_energy_with_fermi_level_in_mid_gap_eV": 1.46, "growth_for_these_energies": {"favours_the_defect": "most", "chemical_potentials_from_elements_at_0_K_eV": {"H": -0.71}, "in_equilibrium_with": ["H₂ gas at 1000 K and 1 bar"]}}, "structure": {"cell": {"a": 8.909, "b": 9.066, "c": 9.032}, "sites": [["Li", "8c", 0.0992, 0.1445, 0.1269], ["Li", "8c", 0.1026, 0.6589, 0.8816], ["Li", "8c", 0.1315, 0.621, 0.1466], ["Li", "8c", 0.1384, 0.1018, 0.3856], ["Li", "8c", 0.1669, 0.6196, 0.6058], ["Al", "8c", 0.1162, 0.123, 0.8559], ["O", "8c", 0.0005, 0.2425, 0.9632], ["O", "8c", 0.0061, 0.5104, 0.7474], ["O", "8c", 0.2321, 0.243, 0.7519], ["O", "8c", 0.2387, 0.038, 0.9855]], "relaxed_in": "r²SCAN", "starting_structure": "a calculated one from the Materials Project"}, "ground_state": {"method": "r²SCAN", "program": "our DFT code", "energy_above_hull_meV_per_atom": 0, "magnetic_order": "none"}, "notes_on_the_results": {"notes": ["Aligned by the mean electrostatic potential, HSE06's valence-band top lies 0.83 eV below r²SCAN's, and its conduction-band bottom 0.18 eV above r²SCAN's, whose gap is 5.62 eV with the supercell's settings. Unless it is said below, a deep level stays put while those edges move, so its depth changes by that edge's shift.", "The level (+1/−1) takes more than one electron at once (negative U), and there the charge 0 lies 0.99 eV higher.", "At a charge of +1, it has 1 O at 0.97 Å. At a charge of −1, it has 3 Li at 1.68 to 1.77 Å and 1 Al at 1.71 Å.", "H₂ is taken as no richer than at 1000 K and 1 bar, and all else is at 0 K. Steam and hydrogen's other gaseous compounds are counted only as solids at 0 K, so in a crystal that hydrogen reduces easily the true formation energy is higher. With the Fermi level less than 1.85 eV above the valence-band top, or less than 0.23 eV below the conduction-band bottom, its energy is below zero, so it would form until it had pushed the Fermi level back."]}, "run_times": {"this_property": ["Our DFT code, r²SCAN single point (80 atoms, 3×3×3 k-mesh): 9 s on 16 vCPUs (AMD EPYC).", "Our DFT code, HSE06 single point (80 atoms, 8 k-points): 1.8 min on 32 vCPUs (AMD EPYC).", "Our DFT code, r²SCAN single point with band energies (80 atoms, 36 k-points, bands at 4 k-points): 13 s on 16 vCPUs (AMD EPYC).", "Our DFT code, r²SCAN DFPT Γ-point phonons, permittivity and Born charges with their ground state (80 atoms, 3×3×3 k-mesh, further k-points of its own for the field's response): 3.8 min on 16 vCPUs (AMD EPYC).", "pydefect, finite-size charge corrections, 11 runs: 2 to 3 s each on 4 vCPUs (Intel Xeon), summing to 23 s.", "Its runs, timed or not, include those on the perfect crystal, and any on an element, but not those behind its hull of competing phases."]}}